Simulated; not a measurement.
{"material": "amorphous Si₉₀H₁₀ at 2.199 g/cm³", "nominal_atomic_percent": {"H": 10.0, "Si": 90.0}, "how_its_cells_were_made": "Learned potentials (NEPs) cooled 6 melts of about 107 atoms (starting temperature 2100 to 2300 K) at 4.8 to 320 K/ps, at the stated density. Of several coolings of each, the amorphous one of lowest energy was annealed by the learned potential PET-MAD. The amorphous ones were 6 from NEP89. VASP, in r²SCAN+rVV10 without spin, then relaxed each glass's atoms at 0 K. Springs hindered gas molecules from forming while it was hot. The density is an input. So fast a quench leaves far more dangling bonds than a real film has, and the composition may really crystallise or unmix.", "cell": "Number 3 of 6. One cell's values scatter about the glass's.", "atoms_in_the_cell": {"H": 10, "Si": 96}, "structure": {"method": "A learned potential's quench, last relaxed in r²SCAN+rVV10 by our DFT code.", "cubic_cell_side_angstrom": 12.69, "positions_angstrom": {"H": [[4.17, 8.82, 10.85], [1.33, 6.87, 10.05], [0.83, 9.86, 1.92], [2.07, 6.07, 0.83], [12.1, 8.11, 4.51], [3.22, 10.6, 12.3], [1.14, 8.37, 3.51], [0.13, 9.62, 11.9], [11.85, 7.17, 2.73], [0.58, 5.94, 11.71]], "Si": [[3.63, 3.71, 11.91], [4.03, 5.77, 8.34], [12.2, 0.1, 7.75], [9.44, 4.61, 6.97], [12.64, 11.06, 1.94], [10.38, 5.4, 10.14], [10.03, 12.0, 7.17], [5.55, 10.19, 3.9], [5.52, 8.1, 11.82], [8.43, 5.42, 11.49], [4.92, 4.65, 10.19], [8.55, 1.05, 6.55], [8.49, 12.68, 10.8], [0.9, 7.91, 7.05], [7.14, 7.03, 1.9], [5.58, 5.05, 6.78], [7.13, 3.21, 2.92], [3.37, 5.34, 1.03], [12.1, 11.86, 4.11], [6.06, 0.36, 11.22], [7.6, 0.12, 1.33], [1.52, 5.81, 6.04], [1.22, 8.2, 9.38], [0.03, 4.72, 4.64], [10.39, 10.53, 1.18], [5.73, 2.0, 4.28], [2.75, 8.95, 6.12], [4.06, 10.9, 0.82], [9.44, 2.83, 3.11], [9.04, 11.09, 9.13], [3.28, 6.13, 4.39], [5.34, 2.79, 6.42], [6.56, 8.56, 5.2], [12.44, 4.82, 11.19], [7.49, 7.18, 8.84], [3.43, 0.36, 1.48], [3.15, 2.35, 7.06], [6.79, 2.3, 0.85], [7.48, 5.04, 8.03], [5.54, 6.44, 4.96], [4.86, 7.28, 1.15], [9.17, 6.45, 4.44], [3.3, 9.3, 9.51], [11.8, 3.5, 0.38], [4.66, 11.83, 5.27], [6.77, 3.39, 9.57], [6.78, 1.7, 7.96], [0.58, 0.69, 11.46], [9.38, 8.87, 12.34], [10.27, 3.45, 8.78], [1.12, 0.23, 1.0], [11.4, 1.44, 3.6], [0.29, 2.2, 1.99], [6.22, 11.36, 0.06], [9.64, 12.54, 0.2], [2.21, 2.23, 10.64], [2.58, 8.28, 3.87], [11.64, 8.45, 5.89], [9.79, 7.36, 8.92], [2.09, 1.69, 5.06], [10.57, 10.55, 5.33], [9.48, 2.96, 5.44], [2.77, 11.21, 6.56], [6.44, 8.76, 7.53], [4.73, 1.8, 0.0], [9.04, 6.59, 0.64], [12.17, 2.43, 7.9], [10.29, 4.69, 1.72], [10.23, 9.28, 10.15], [11.12, 1.55, 12.02], [6.79, 10.48, 9.09], [11.24, 5.95, 3.36], [3.44, 0.95, 8.98], [9.5, 2.04, 10.45], [8.2, 8.33, 3.56], [0.44, 11.8, 9.7], [2.25, 4.45, 7.75], [4.11, 9.17, 2.37], [3.72, 4.23, 3.05], [5.62, 12.66, 9.01], [7.9, 3.2, 11.65], [7.16, 9.69, 11.48], [2.6, 11.47, 8.9], [10.07, 6.85, 6.61], [0.93, 12.49, 5.8], [7.4, 11.62, 3.34], [12.47, 9.69, 10.44], [6.42, 6.35, 10.69], [11.78, 2.79, 5.57], [9.31, 10.3, 3.32], [6.86, 0.18, 5.19], [3.83, 0.76, 3.78], [0.86, 3.63, 9.39], [4.23, 8.08, 7.77], [1.59, 3.38, 3.5], [7.17, 5.44, 3.59]]}}, "density": {"method": "It's an input.", "g_per_cm3": 2.2}, "pressure": {"method": "The static pressure at that density, in r²SCAN+rVV10 by our DFT code.", "known_error": "It was within 1.5 GPa of VASP's in 19 films. It depends on the quench, and isn't a prediction of a deposited film's stress.", "gpa": 1.1}, "thermal_conductivity": {"method": "Calculated by the harmonic theory of Allen and Feldman, in r²SCAN+rVV10 without spin, by our plane-wave PAW DFT code. That relaxed the cell's atoms again at its volume, to 0.003 eV/Å, and found its force constants by perturbation theory, at 500 eV and the k-point (¼, ¼, ¼). They were interpolated to 4×4×4 wavevectors. The long-ranged forces of the Born charges are left out in this cell, where the filled and empty levels at that k-point, which may be a defect's, lie within 0.5 eV, and the levels there are smeared by 0.05 eV. A mode's diffusivity sums its couplings to the others by the heat flux, and we gave that sum's delta function a Gaussian's standard deviation of 1.1 meV, which is four spacings of the lower half of the modes. The modes have Bose–Einstein statistics, and the structure is frozen at every temperature. Anharmonicity, the long free paths of sound waves, any electrons' heat and a film's interfaces are left out.", "known_error": "It failed its check, and can read far too low. For 17 films of silicon nitride, silicon and carbon at room temperature, it gave a median 0.7 of the measured value, and 0.4 to 1.0 for eight in ten. It told them apart no better than one constant does. Hydrogenated silicon came out at a third of the measured value, and a bulk diamond-like carbon at under a tenth. Three carbon films read 0.8 to 1.5 at room temperature, and 0.4 to 0.9 at 100 K.", "cautions": ["Some of these results are doubtful; see the notes after them."], "at_300_k_w_per_m_k": 0.671, "along_x_y_and_z_at_300_k_w_per_m_k": [0.6, 0.711, 0.701], "by_temperature_w_per_m_k": {"100 K": 0.408, "150 K": 0.532, "200 K": 0.602, "250 K": 0.644, "300 K": 0.671, "400 K": 0.7, "500 K": 0.715, "600 K": 0.723}, "notes_on_the_results": {"cautions": ["In this cell, halving or doubling the Gaussian changes the value at 100 K by 16%."]}}, "run_times": ["r²SCAN+rVV10 relaxation, perturbation theory and Allen–Feldman sums in our DFT code (106 atoms): 1,684 s on 16 vCPUs (AMD EPYC)."]}